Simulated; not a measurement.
{"formula": "Sm3Ru2Ge4", "space_group": "C2/m", "property": "electric field gradients and quadrupole couplings", "method": {"name": "r²SCAN", "program": "our DFT code", "known_error": "In our tests on 74 crystals, 83 quadrupole couplings of various elements lay typically 10% from the measured ones, and within 25% four times in five, though small ones can be far off."}, "notes": ["The gradients are for atoms at rest. Vzz is the tensor's principal value of largest size. A coupling is the size of eQVzz/h, for the isotope's tabulated quadrupole moment Q (Stone, IAEA, INDC(NDS)-0833, 2021). A site's number counts its element's sites in the structure's order.", "In our tests on five metals of lanthanides with 4f in the core, each relaxed in both codes, our DFT code's and VASP's gradients at atoms other than the lanthanide and Pt differed by up to a quarter, and small ones and their asymmetries by more.", "Any hyperfine field from the 4f moments of Sm is left out.", "The remaining notes are on the crystal's structure and ground state.", "Sm is calculated as trivalent, with its 4f electrons held in the core, so their moment and levels are left out. Its PAW file is pslibrary's, regenerated with an added f projector that was set by agreement with VASP."], "caution": "Some of these results are doubtful; see the notes after them.", "structure": {"cell": {"a": 10.961, "b": 4.334, "c": 8.266, "beta": 109.23}, "sites": [["Sm", "2a", 0, 0, 0], ["Sm", "4i", 0.38, 0, 0.3033], ["Ru", "4i", 0.3144, 0, 0.6389], ["Ge", "4i", 0.1003, 0, 0.4028], ["Ge", "4i", 0.2876, 0, 0.9195]], "relaxed_in": "r²SCAN", "starting_structure": "a calculated one from the Materials Project"}, "values": {"sites": {"Sm1": {"Vzz_1e21_V_per_m2": null}, "Sm2": {"Vzz_1e21_V_per_m2": null}, "Ru": {"Vzz_1e21_V_per_m2": 4.24, "asymmetry": 0.15, "isotope": "101Ru", "quadrupole_coupling_size_MHz": 47.2, "highest_NQR_line_MHz": 14.1}, "Ge1": {"Vzz_1e21_V_per_m2": 10.5, "asymmetry": 0.85, "Vzz_axis": "at 67° to its shortest bond (to Ru)", "isotope": "73Ge", "quadrupole_coupling_size_MHz": 49.5, "highest_NQR_line_MHz": 7.75}, "Ge2": {"Vzz_1e21_V_per_m2": -11.8, "asymmetry": 0.48, "Vzz_axis": "at 44° to its shortest bond (to Ru)", "isotope": "73Ge", "quadrupole_coupling_size_MHz": 55.8, "highest_NQR_line_MHz": 9.11}}}, "ground_state": {"method": "r²SCAN", "program": "our DFT code", "energy_above_hull_meV_per_atom": 19, "magnetic_order_without_4f_moments": "none"}, "notes_on_the_results": {"notes": ["In 10²¹ V/m², Vzz comes out as +2.3 (asymmetry 0.28) at Sm1 and −9.73 (asymmetry 0.16) at Sm2. That isn't given as a value, since the 4f electrons are frozen as a round shell, which leaves out their own gradient.", "By Löwdin's projections, Ge1's p orbital along the axis of Vzz holds 0.89 electrons, and the two across it 1.01 each on average; Ge2's p orbital along the axis of Vzz holds 1.09 electrons, and the two across it 0.91 each on average. These counts move charge from anions to cations, so they compare only between sites with like neighbours, and to about 0.03 electron. In our tests an imbalance of under 0.2 electron followed the gradient poorly.", "At Ru, a coarser mesh of k-points may change the gradient by up to a quarter, or by 0.04 × 10²¹ V/m² where it is small.", "Where the asymmetry is near 1, Vzz's sign and axis say little."]}, "run_times": {"this_property": ["Our DFT code, r²SCAN single point with electric field gradients, 2 runs (9 atoms): 17 s (960 k-points) and 36 s (2,304 k-points) on 16 vCPUs (AMD EPYC).", "Our DFT code, r²SCAN single point (9 atoms, 480 k-points): 13 s on 16 vCPUs (AMD EPYC).", "Together these used 18 vCPU-minutes."]}}